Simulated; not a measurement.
{"formula": "DyRuAsO", "space_group": "P4/nmm", "property": "electric field gradients and quadrupole couplings", "method": {"name": "r²SCAN", "program": "our DFT code", "known_error": "In our tests on 74 crystals, 83 quadrupole couplings of various elements lay typically 10% from the measured ones, and within 25% four times in five, though small ones can be far off."}, "notes": ["The gradients are for atoms at rest. Vzz is the tensor's principal value of largest size. A coupling is the size of eQVzz/h, for the isotope's tabulated quadrupole moment Q (Stone, IAEA, INDC(NDS)-0833, 2021).", "In our tests on five metals of lanthanides with 4f in the core, each relaxed in both codes, our DFT code's and VASP's gradients at atoms other than the lanthanide and Pt differed by up to a quarter, and small ones and their asymmetries by more.", "Any hyperfine field from the 4f moments of Dy is left out.", "The remaining notes are on the crystal's structure and ground state.", "Dy is calculated as trivalent, with its 4f electrons held in the core, so their moment and levels are left out. Its PAW file is pslibrary's, regenerated with an added f projector that was set by agreement with VASP."], "caution": "Some of these results are doubtful; see the notes after them.", "values": {"sites": {"Dy": {"Vzz_1e21_V_per_m2": null}, "Ru": {"Vzz_1e21_V_per_m2": 4.9, "asymmetry": 0.0, "isotope": "101Ru", "quadrupole_coupling_size_MHz": 54.5, "highest_NQR_line_MHz": 16.3}, "As": {"Vzz_1e21_V_per_m2": -6.52, "asymmetry": 0.0, "Vzz_axis": "along c", "isotope": "75As", "quadrupole_coupling_size_MHz": 49.0, "highest_NQR_line_MHz": 24.5}, "O": {"Vzz_1e21_V_per_m2": -0.08, "asymmetry": 0.0, "isotope": "17O", "quadrupole_coupling_size_MHz": 0.052, "highest_NQR_line_MHz": 0.016}}}, "structure": {"origin_choice": 2, "cell": {"a": 4.015, "c": 8.055}, "sites": [["Dy", "2c", 0.25, 0.25, 0.3708], ["Ru", "2a", 0.75, 0.25, 0], ["As", "2c", 0.25, 0.25, 0.8343], ["O", "2b", 0.75, 0.25, 0.5]], "relaxed_in": "r²SCAN", "starting_structure": "a measured one from the Crystallography Open Database"}, "ground_state": {"method": "r²SCAN", "program": "our DFT code", "energy_above_hull_meV_per_atom": 0, "magnetic_order_without_4f_moments": "none"}, "notes_on_the_results": {"notes": ["In 10²¹ V/m², Vzz comes out as +13.0 (asymmetry 0.00) at Dy. That isn't given as a value, since the 4f electrons are frozen as a round shell, which leaves out their own gradient.", "By Löwdin's projections, As's p orbital along the axis of Vzz holds 1.23 electrons, and the two across it 1.17 each on average. These counts move charge from anions to cations, so they compare only between sites with like neighbours, and to about 0.03 electron. In our tests an imbalance of under 0.2 electron followed the gradient poorly.", "At Ru and O, a coarser mesh of k-points may change the gradient by up to a quarter, or by 0.04 × 10²¹ V/m² where it is small."]}, "run_times": {"this_property": ["Our DFT code, r²SCAN single point with electric field gradients (8 atoms, 2,800 k-points): 13 s on 16 vCPUs (AMD EPYC).", "Our DFT code, r²SCAN single point with electric field gradients (8 atoms, 1,440 k-points): 28 s on 4 vCPUs (AMD EPYC).", "Our DFT code, r²SCAN single point (8 atoms, 648 k-points): 18 s on 4 vCPUs (AMD EPYC).", "Together these used 6.5 vCPU-minutes."]}}